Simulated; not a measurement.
{"formula": "SrSeO3", "space_group": "P2_1/c", "property": "point defect", "of": {"defect": "La on Sr's site"}, "method": {"name": "HSE06 supercell at one k-point, with the atoms held where r²SCAN+rVV10 left them after a search in PBEsol, and corrected for its size", "program": "VASP 6.6.1, with our DFT code for the band gap and the permittivities, and pydefect 0.10.1 for the correction"}, "notes": ["Charges from +1 to −3 were calculated, in a supercell of 80 atoms whose images lie 11.4 Å apart. There, at one mean-value k-point, away from Γ, VASP relaxed 20 defect structures with PBEsol, and then, with r²SCAN+rVV10, the best at each charge that the defect held. A relaxation stops, often at its first step in the second functional, once it is predicted to gain under 4 meV more in the first or 8 meV in the second, and that gain is counted. One that runs out of steps may have up to 50 meV left. The size correction (after Kumagai and Oba) uses a static permittivity of 9.1 to 16.7 by axis.", "VASP then ran HSE06 on five of the defect's structures and on the perfect cell, with the atoms held. Those are the states that were stable in r²SCAN or might become so, with any other spin that lay lowest in PBEsol but that neither of the two could hold, and the hybrid hasn't tested any other charge. The valence-band top is the perfect cell's highest level, moved by r²SCAN's step from its k-point to the true top, and the gap of 5.9 eV is HSE06's by our DFT code.", "Where La has a partly filled d or f shell, its levels are less sure, since its structures and spins come from semilocal functionals, and a hybrid too can misplace such a shell.", "This La has its usual valence at a charge of +1, so at −1 and −3 the last electrons may be trapped on the host's atoms beside it. Only the nearest neighbours are listed, so longer bonds may be left out.", "The remaining notes are on the crystal's structure and ground state.", "The gap in r²SCAN+rVV10 is typically 20 to 30% too narrow, by our tests."], "caution": "Some of these results are doubtful; see the notes after them.", "values": {"host_band_gap_eV": 5.89, "stable_charges": [1, -1, -3], "transition_levels": [{"charges": "+1/-1", "above_valence_band_eV": 3.76, "below_conduction_band_eV": 2.13}, {"charges": "-1/-3", "above_valence_band_eV": 4.13, "below_conduction_band_eV": 1.75}]}, "structure": {"cell": {"a": 5.706, "b": 6.486, "c": 8.132, "beta": 95.38}, "sites": [["Sr", "4e", 0.1454, 0.215, 0.1746], ["Se", "4e", 0.3424, 0.6927, 0.0823], ["O", "4e", 0.0966, 0.6584, 0.5973], ["O", "4e", 0.3539, -0.0628, 0.7657], ["O", "4e", 0.2296, 0.5087, 0.9479]], "relaxed_in": "r²SCAN+rVV10", "starting_structure": "a calculated one from the Alexandria database"}, "ground_state": {"method": "r²SCAN+rVV10", "program": "our DFT code", "energy_above_hull_meV_per_atom": 71, "magnetic_order": "none"}, "notes_on_the_results": {"notes": ["As the Fermi level rises through the gap, the defect's charge goes from +1 to −1, then −3. (+1/−1) lies 3.76 eV above the valence-band top and 2.13 eV below the conduction-band bottom. It takes more than one electron at once (negative U), and there the charge 0 lies 0.60 eV higher. (−1/−3) lies 4.13 eV above the valence-band top and 1.75 eV below the conduction-band bottom. It takes more than one electron at once (negative U), and there the charge −2 lies 0.49 eV higher.", "Counting from the valence-band top, the study from r²SCAN+rVV10's energies, in the same gap, has (+1/−1) at 3.64 eV; (−1/−3) at 4.08 eV.", "At a charge of +1, it has 9 O at 2.45 to 2.76 Å, where Sr had 8 O at 2.51 to 3.02 Å. At a charge of −1, it has 8 O at 2.20 to 2.97 Å, where Sr had 8 O at 2.51 to 3.02 Å, and one O atom has moved 1.5 Å off its site. At a charge of −3, it has 6 O at 2.16 to 2.64 Å, where Sr had 8 O at 2.51 to 3.02 Å (of which 3 O are now 3.01 to 4.19 Å away), and lies 0.4 Å off the site, and 2 O atoms have moved 1.3 to 1.4 Å off their sites.", "At a charge of −3, HSE06 leaves a force of 1.0 eV/Å, net of any in the perfect cell, on an atom, so that state might gain up to some tenths of an eV by relaxing.", "HSE06 often makes so wide a gap too narrow, by a few tenths of an eV or, in the widest, by over 2 eV, so levels may lie further from one edge or both than is given, and one just inside the true gap may be missed.", "The remaining notes are on the crystal's structure and ground state.", "The crystal's relaxation moved far from the starting structure.", "The crystal's strongest bonds, judged by their lengths, formed layers before its relaxation, and now form a three-dimensional network.", "The crystal lies 71 meV per atom above another structure of this formula, a measured one (COD 2213989) in space group P2_1/m."], "on_the_method": {"known_error": "Twenty donors' levels were 0.13 eV from measured ones on average, but the eight deeper than 0.1 eV were 0.3 off and the worst 1.2."}}, "run_times": {"this_property": ["Our DFT code, r²SCAN single point (20 atoms, 36 k-points): 25 s on 4 vCPUs (Intel Xeon).", "Our DFT code, r²SCAN single point (20 atoms, 126 k-points): 17 s on 16 vCPUs (Intel Xeon).", "Our DFT code, r²SCAN single point with band energies (20 atoms, 36 k-points, bands at 94 k-points): 16 s on 16 vCPUs (Intel Xeon).", "Our DFT code, r²SCAN single point with band energies, 2 runs (20 atoms): 23 s (60 k-points, bands at 4 k-points) and 28 s (36 k-points, bands at 10 k-points) on 4 vCPUs (Intel Xeon).", "Our DFT code, HSE06 single point (20 atoms, 24 k-points): 51 s on 16 vCPUs (Intel Xeon).", "Our DFT code, r²SCAN DFPT Γ-point phonons, permittivity and Born charges with their ground state (20 atoms, 36 k-points, further k-points of its own for the field's response): 45 s on 16 vCPUs (Intel Xeon).", "pydefect, finite-size charge corrections, 25 runs: 2 to 3 s each on 4 vCPUs, summing to 52 s.", "Its runs, timed or not, include those on the perfect crystal, and the semilocal search for the defect's structures."]}}